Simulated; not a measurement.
{"formula": "ScZr9O20", "space_group": "P1", "property": "Bader charges", "method": {"name": "r²SCAN, with Bader's analysis of the density", "program": "our DFT code", "known_error": "In our tests on over 100 crystals, our DFT code's and VASP's mean charges of an element differed by 0.01 e in the median, and by about 0.3 e at most, in perchlorates, where our DFT code's match a calculation with all the electrons."}, "notes": ["Sites are numbered by element in the order of the structure's list, and are given only where an element's atoms differ by 0.05 e or more.", "A Bader charge is not an oxidation state: in a salt it's usually smaller, and in an alloy it also counts how the atoms share the space.", "Our own script averages the atoms' charges, and gives any maximum of the density on a bond between two like atoms of a non-metal or metalloid to those atoms.", "Electrons between the atoms, as in an electride, count as an atom's unless the density has a maximum there.", "The remaining notes are on the crystal's structure and ground state.", "Without a U, r²SCAN can turn an insulating oxide or halide with moments into a metal.", "r²SCAN can give a metal moments that are too large, or that the real one lacks, and can choose the wrong order."], "caution": "The crystal's structure or ground state is in some doubt; see the notes after the results.", "structure": {"cell": {"a": 6.317, "b": 7.281, "c": 8.083, "alpha": 77.34, "beta": 75.37, "gamma": 72.56}, "sites": [["Sc", "1a", -0.0025, 0.0017, 0.0007], ["Zr", "1a", 0.0001, 0.4991, 0.9997], ["Zr", "1a", 0.198, 0.8005, 0.6092], ["Zr", "1a", 0.2003, 0.2989, 0.6042], ["Zr", "1a", 0.3889, 0.6061, 0.1983], ["Zr", "1a", 0.397, 0.0996, 0.1947], ["Zr", "1a", 0.6014, 0.8979, 0.8045], ["Zr", "1a", 0.6075, 0.3958, 0.8028], ["Zr", "1a", 0.7957, 0.1985, 0.3935], ["Zr", "1a", 0.7944, 0.7019, 0.3979], ["O", "1a", 0.0223, 0.6681, 0.1668], ["O", "1a", 0.0728, 0.2258, 0.1479], ["O", "1a", 0.1063, 0.076, 0.4662], ["O", "1a", 0.1841, 0.6225, 0.4424], ["O", "1a", 0.2178, 0.4818, 0.762], ["O", "1a", 0.291, 0.0171, 0.731], ["O", "1a", 0.319, 0.8822, 0.0592], ["O", "1a", 0.381, 0.4199, 0.0394], ["O", "1a", 0.4108, 0.2731, 0.362], ["O", "1a", 0.4753, 0.8244, 0.3409], ["O", "1a", 0.5203, 0.6747, 0.6605], ["O", "1a", 0.5821, 0.2282, 0.6352], ["O", "1a", 0.6117, 0.0879, 0.9556], ["O", "1a", 0.6794, 0.6187, 0.9413], ["O", "1a", 0.7057, 0.4814, 0.2653], ["O", "1a", 0.7774, 0.0161, 0.2392], ["O", "1a", 0.8126, 0.8778, 0.5622], ["O", "1a", 0.8867, 0.4246, 0.538], ["O", "1a", 0.9259, 0.279, 0.8583], ["O", "1a", 0.9764, 0.8208, 0.8432]], "relaxed_in": "r²SCAN", "starting_structure": "a calculated one from the Materials Project"}, "values": {"mean_charges_e": {"Sc": 2.14, "Zr": 2.7, "O": -1.32}, "charges_of_unlike_sites_e": {"O1": -1.33, "O2": -1.33, "O3": -1.28, "O4": -1.29, "O5": -1.32, "O6": -1.32, "O7": -1.34, "O8": -1.34, "O9": -1.31, "O10": -1.31, "O11": -1.32, "O12": -1.32, "O13": -1.33, "O14": -1.34, "O15": -1.33, "O16": -1.32, "O17": -1.3, "O18": -1.3, "O19": -1.34, "O20": -1.34}, "mean_basin_volumes_Å3": {"Sc": 8.4, "Zr": 9.9, "O": 12.1}}, "ground_state": {"method": "r²SCAN", "program": "our DFT code", "energy_above_hull_meV_per_atom": 74, "magnetic_order": "ferromagnetic", "kind_of_order_is_decided_in_this_method": false}, "notes_on_the_results": {"notes": ["The remaining notes are on the crystal's structure and ground state.", "The magnetic order is undecided, since the lowest states are too close to rank with confidence.", "The ground state's Fermi level lies about 0.2 eV below a gap of about 4.4 eV, with 1 hole between them for every 30 atoms. A functional without exact exchange, or a high symmetry, can spread out a carrier that the real crystal traps."]}, "run_times": {"this_property": ["Our DFT code, r²SCAN single point with Bader charges (30 atoms, 270 k-points, spin-polarised): 4.8 min on 16 vCPUs (AMD EPYC)."]}}